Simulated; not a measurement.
{"material": "amorphous C₅₃H₄₀Si₇ at 1.831 g/cm³", "family": "covalent amorphous films", "design": {"base": "C", "second": "H", "second_percent": 40, "third": "Si", "third_percent": 7, "fourth": null, "fourth_percent": 0, "packing": 76}, "nominal_atomic_percent": {"C": 53.0, "H": 40.0, "Si": 7.0}, "method": "One cell of this glass, which learned potentials quenched from the melt and DFT then relaxed. One cell's values scatter about the glass's. Springs hindered gas molecules from forming while it was hot, and where there is Si they also hinder any O from bonding to C or H. The density is an input. So fast a quench leaves far more dangling bonds than a real film has, and the composition may really crystallise or unmix. VASP then calculated the cells in r²SCAN+rVV10 at one k-point, without spin. A cell counts as relaxed if no force is over 0.15 eV/Å. A learned potential proposes how the ions follow a strain or a field, and directions in which it slides are pinned. That can leave one cell's modulus a fifth too high. The moduli are Voigt's averages, an upper bound. Neighbours are counted within 0.4 Å of the sum of their covalent radii but not across four-membered rings, and their means are over the atoms other than hydrogen. The mean bond length averages each kind of bond's median, and leaves out bonds to hydrogen. The formation energy is from the elements' crystals and molecules, whose runs had their own cutoff and k-meshes, with no correction. The electrons' responses are plain r²SCAN's. The spectrum is of independent electrons on a finer mesh, with the empty bands raised by HSE06's shift. The index is at 633 nm, from ε∞ in a finite field, with that spectrum's dispersion. A defect's absorption can pull a cell's index below √ε∞.", "check_against_measurements": {"summary": "Against measurements on deposited films, at their measured densities, this method's mean error, and its root-mean-square error in a change, were: Young's modulus 15% high and 31% (9 cases, and 4 with no value); index 31% high and 76% (10 cases, and 7 with no value); dielectric constant κ 4% low and 23% (13 cases, and 1 with no value). Over amorphous materials of all sorts, they were 1% high and 2% for 50 bond lengths, and 1% high and 13% for 53 coordination numbers. The index did no better than predicting no change. No formation energy or thermal conductivity was compared.", "properties": {"Young's modulus": {"bar": "missed, with an error in a change of 31%, against a bar of 22% and 143% for predicting no change", "least_change_taken_as_resolved": "37%"}, "dielectric constant κ": {"bar": "missed, with an error in a change of 23%, against a bar of 15% and 40% for predicting no change", "least_change_taken_as_resolved": "27%"}, "mean bond length": {"bar": "missed, with an error in a change of 2.7% among films, against a bar of 2% and 22% for predicting no change", "least_change_taken_as_resolved": "4%"}, "mean coordination number": {"bar": "missed, with an error in a change of 13% (15% among films), against a bar of 10% and 69% for predicting no change", "least_change_taken_as_resolved": "17%"}}, "failed": {"refractive index": "an error in a change of 76%, against a bar of 3.5% and 18% for predicting no change"}}, "atoms_in_the_cell": {"C": 74, "H": 56, "Si": 9}, "density_g_per_cm3": 1.831, "youngs_modulus_gpa": 98.804, "mean_coordination": 3.422, "mean_bond_length_angstrom": 1.578, "formation_energy_ev_per_atom": 0.128, "pressure_gpa": 2.119, "bulk_modulus_gpa": 72.337, "shear_modulus_gpa": 38.827, "hse06_gap_between_levels_at_gamma_ev": 0.429, "failures": ["It gave no response to a field. Its gap in r²SCAN is under 0.25 eV, which is too narrow for a finite field."], "structure_from_the_learned_potential": {"cubic_cell_side_angstrom": 10.28, "positions_angstrom": {"C": [[6.453, 7.476, 8.307], [5.23, 7.976, 8.103], [0.581, 8.217, 3.046], [7.705, 8.206, 8.628], [4.954, 0.015, 7.134], [3.268, 7.824, 6.609], [10.015, 4.9, 6.544], [6.648, 6.691, 1.286], [4.144, 7.068, 7.597], [3.868, 9.655, 9.265], [3.615, 2.576, 5.169], [5.248, 8.741, 1.741], [2.638, 5.314, 4.393], [8.727, 8.249, 4.19], [4.731, 9.828, 5.877], [6.42, 1.774, 8.189], [6.392, 9.592, 1.638], [6.494, 2.585, 9.304], [8.107, 2.644, 3.962], [3.733, 0.498, 1.997], [10.196, 7.964, 8.714], [9.972, 10.204, 1.189], [2.302, 6.52, 3.681], [5.507, 3.255, 10.061], [1.58, 1.069, 6.029], [1.195, 2.088, 4.203], [4.954, 1.356, 2.0], [0.275, 1.164, 6.903], [2.103, 5.511, 0.474], [7.315, 8.675, 4.406], [4.083, 8.536, 5.529], [0.792, 5.954, 10.049], [8.696, 5.055, 6.967], [9.477, 0.19, 6.549], [7.646, 8.967, 1.507], [9.91, 2.514, 6.978], [1.728, 3.665, 6.213], [9.43, 0.886, 0.168], [0.236, 6.813, 4.986], [6.842, 5.246, 0.726], [6.168, 0.75, 1.829], [4.766, 9.365, 8.247], [6.022, 3.932, 1.05], [2.638, 3.625, 7.46], [1.107, 7.285, 9.36], [2.995, 0.453, 9.385], [2.87, 8.473, 2.287], [8.028, 3.977, 7.462], [5.234, 1.404, 7.468], [4.165, 3.201, 9.793], [5.737, 4.987, 4.803], [8.85, 7.389, 9.187], [3.192, 7.16, 2.762], [8.872, 7.089, 0.358], [1.49, 2.532, 0.981], [2.109, 2.442, 5.412], [1.755, 4.952, 5.419], [1.319, 0.609, 4.59], [8.176, 0.39, 6.883], [7.725, 7.567, 1.148], [9.277, 7.429, 5.144], [5.416, 7.301, 1.748], [0.319, 3.635, 6.653], [4.384, 6.59, 2.342], [1.029, 9.954, 1.378], [1.504, 8.886, 2.217], [9.517, 8.644, 3.105], [1.065, 7.185, 3.915], [0.611, 5.692, 5.744], [8.566, 2.67, 7.416], [9.893, 6.168, 0.758], [8.93, 9.591, 2.084], [3.973, 9.301, 1.972], [7.725, 1.547, 7.559]], "H": [[7.517, 9.107, 9.214], [10.222, 9.034, 8.914], [6.642, 8.119, 3.757], [0.625, 0.917, 7.923], [8.492, 1.642, 3.779], [5.22, 3.979, 7.061], [4.807, 7.832, 5.099], [2.023, 5.885, 1.491], [2.776, 4.615, 7.893], [3.419, 8.756, 4.691], [7.145, 9.736, 4.225], [9.764, 9.548, 6.068], [0.206, 2.349, 4.612], [4.05, 1.722, 4.658], [9.133, 5.165, 3.964], [2.66, 8.56, 7.141], [6.792, 3.232, 1.412], [5.003, 0.177, 5.038], [0.152, 3.038, 9.021], [4.551, 5.539, 2.501], [1.852, 7.089, 8.599], [6.997, 4.112, 7.737], [1.566, 7.947, 10.094], [8.093, 8.569, 7.681], [8.679, 7.222, 6.008], [10.24, 7.85, 7.629], [7.435, 9.919, 6.666], [2.879, 1.089, 8.522], [6.564, 6.412, 8.103], [7.058, 1.365, 1.821], [8.154, 2.822, 5.034], [2.118, 3.034, 8.214], [2.194, 0.104, 4.197], [3.935, 2.487, 9.02], [0.489, 5.242, 9.273], [2.583, 7.132, 6.134], [8.341, 0.878, 0.197], [8.544, 0.177, 2.642], [6.429, 4.26, 5.222], [6.231, 5.453, 3.947], [6.695, 5.39, 9.929], [4.581, 6.18, 7.138], [9.683, 0.524, 9.443], [2.921, 6.107, 0.058], [3.833, 8.909, 10.045], [5.578, 5.764, 5.548], [7.017, 8.451, 5.427], [2.332, 0.485, 6.558], [10.212, 6.302, 1.791], [8.806, 6.396, 8.715], [8.138, 5.966, 6.868], [7.501, 2.759, 9.665], [3.554, 6.699, 8.438], [7.056, 2.656, 3.673], [0.445, 10.28, 4.399], [3.158, 0.733, 2.901]], "Si": [[10.095, 2.69, 0.116], [8.686, 4.589, 0.949], [0.991, 3.082, 2.674], [4.608, 3.281, 2.163], [4.285, 2.866, 6.88], [4.138, 4.149, 4.253], [9.11, 3.986, 3.094], [2.305, 0.849, 0.73], [2.839, 3.789, 0.664]]}}, "structure_relaxed_by_dft": {"cubic_cell_side_angstrom": 10.28, "positions_angstrom": {"C": [[6.43, 7.506, 8.312], [5.193, 7.984, 8.129], [0.566, 8.203, 3.039], [7.667, 8.261, 8.659], [4.941, 0.001, 7.124], [3.277, 7.798, 6.564], [10.028, 4.882, 6.553], [6.657, 6.679, 1.292], [4.121, 7.064, 7.602], [3.707, 9.637, 9.202], [3.643, 2.566, 5.203], [5.224, 8.74, 1.698], [2.608, 5.249, 4.332], [8.72, 8.237, 4.199], [4.746, 9.813, 5.862], [6.463, 1.707, 8.253], [6.376, 9.59, 1.629], [6.539, 2.537, 9.354], [8.194, 2.673, 3.942], [3.72, 0.492, 1.967], [10.178, 7.991, 8.693], [9.943, 10.239, 1.221], [2.283, 6.494, 3.642], [5.547, 3.214, 10.101], [1.615, 1.037, 6.079], [1.244, 2.043, 4.244], [4.928, 1.345, 1.999], [0.28, 1.135, 6.91], [2.113, 5.538, 0.432], [7.3, 8.638, 4.406], [4.111, 8.512, 5.497], [0.801, 5.982, 10.003], [8.7, 5.038, 6.966], [9.486, 0.17, 6.515], [7.634, 8.97, 1.51], [9.918, 2.487, 6.978], [1.741, 3.646, 6.224], [9.379, 0.938, 0.229], [0.236, 6.804, 4.996], [6.858, 5.234, 0.73], [6.153, 0.739, 1.85], [4.693, 9.374, 8.26], [6.066, 3.906, 1.082], [2.644, 3.629, 7.485], [1.091, 7.346, 9.36], [2.848, 0.46, 9.315], [2.844, 8.468, 2.26], [8.019, 3.941, 7.415], [5.299, 1.376, 7.475], [4.204, 3.209, 9.809], [5.726, 5.021, 4.822], [8.824, 7.441, 9.202], [3.17, 7.15, 2.739], [8.879, 7.115, 0.363], [1.475, 2.575, 0.986], [2.126, 2.411, 5.456], [1.757, 4.922, 5.403], [1.403, 0.564, 4.63], [8.173, 0.365, 6.814], [7.723, 7.559, 1.174], [9.284, 7.421, 5.165], [5.4, 7.294, 1.72], [0.332, 3.615, 6.667], [4.377, 6.58, 2.314], [0.999, 9.983, 1.398], [1.485, 8.89, 2.218], [9.498, 8.64, 3.118], [1.05, 7.165, 3.899], [0.624, 5.674, 5.749], [8.566, 2.646, 7.38], [9.919, 6.193, 0.729], [8.904, 9.603, 2.107], [3.952, 9.303, 1.934], [7.723, 1.505, 7.539]], "H": [[7.446, 9.136, 9.282], [10.2, 9.072, 8.854], [6.644, 8.085, 3.729], [0.613, 0.873, 7.943], [8.556, 1.668, 3.714], [5.255, 3.99, 7.059], [4.855, 7.816, 5.08], [2.006, 5.868, 1.465], [2.791, 4.627, 7.907], [3.461, 8.725, 4.643], [7.118, 9.703, 4.235], [9.784, 9.524, 6.045], [0.228, 2.267, 4.611], [4.079, 1.718, 4.677], [9.16, 5.228, 3.98], [2.624, 8.528, 7.056], [6.837, 3.218, 1.471], [5.051, 0.152, 5.02], [0.135, 3.045, 9.015], [4.536, 5.528, 2.484], [1.879, 7.224, 8.625], [6.983, 4.061, 7.693], [1.48, 7.996, 10.146], [8.065, 8.666, 7.73], [8.694, 7.235, 6.043], [10.203, 7.829, 7.611], [7.431, 9.908, 6.546], [2.917, 1.201, 8.53], [6.565, 6.446, 8.086], [7.045, 1.356, 1.871], [8.245, 2.796, 5.026], [2.128, 3.039, 8.246], [2.31, 0.092, 4.255], [3.954, 2.497, 9.033], [0.495, 5.283, 9.216], [2.623, 7.085, 6.072], [8.289, 0.95, 0.298], [8.5, 0.169, 2.688], [6.447, 4.289, 5.194], [6.189, 5.526, 3.967], [6.692, 5.362, 9.931], [4.571, 6.16, 7.178], [9.575, 0.583, 9.487], [2.934, 6.16, 0.057], [3.586, 8.839, 9.931], [5.582, 5.764, 5.608], [6.988, 8.386, 5.422], [2.347, 0.465, 6.653], [10.257, 6.322, 1.76], [8.761, 6.438, 8.74], [8.145, 5.954, 6.872], [7.553, 2.766, 9.669], [3.498, 6.72, 8.433], [7.142, 2.731, 3.651], [0.557, 10.198, 4.416], [3.095, 0.74, 2.839]], "Si": [[10.101, 2.719, 0.123], [8.71, 4.61, 0.978], [1.14, 3.139, 2.744], [4.619, 3.276, 2.153], [4.313, 2.867, 6.919], [4.15, 4.138, 4.243], [9.218, 4.035, 3.127], [2.242, 0.872, 0.684], [2.859, 3.814, 0.656]]}}, "run_times": ["melt and quenches on learned NEPs in LAMMPS, and an anneal on PET-MAD-S 1.6, 6 runs (139 to 141 atoms): 4,783 to 10,554 s each on 4 vCPUs (AMD EPYC, Intel Xeon).", "r²SCAN+rVV10 relaxation in VASP, 6 runs (139 to 141 atoms): 584 to 1,939 s each on 16 vCPUs (AMD EPYC, Intel Xeon).", "r²SCAN response to a field in VASP (140 atoms): 2,443 s on 16 vCPUs (AMD EPYC).", "r²SCAN+rVV10 force constants in VASP (140 atoms): 961 s on 16 vCPUs (AMD EPYC).", "r²SCAN+rVV10 elastic constants in VASP, 6 runs (139 to 141 atoms): 720 to 1,662 s each on 16 vCPUs (AMD EPYC, Intel Xeon).", "HSE06 levels in VASP, 4 runs (139 to 140 atoms): 95 to 707 s each on 16 vCPUs (AMD EPYC, Intel Xeon).", "r²SCAN optical spectrum in VASP, 4 runs (139 to 140 atoms): 504 to 3,592 s each on 16 vCPUs (AMD EPYC).", "r²SCAN response to a field in VASP, with no result, 3 runs: 52 to 112 s each on 16 vCPUs (AMD EPYC)."]}